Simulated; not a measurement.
{"material": "amorphous SiO₂/largely crystalline HfO₂ with an oxide layer of 75% Sn and 25% C", "family": "dipole layers between amorphous silica and largely crystalline hafnia", "design": {"dopant": "C", "codopant": "Sn", "share": 75}, "added_cations_1e14_per_cm2": {"C": 1.81, "Sn": 5.44}, "method": "Learned potentials made this structure. NEP89 quenched the two films, and PET-MAD relaxed them, and then, with every mass set to 25 u, melted the middle of the stack at 5000 K, held it at 3200 K for 4.5 ps, cooled it to 1400 K in 9 ps and then to 100 K, and relaxed it. r²SCAN at 500 eV (PAW, Γ point, dipole correction) then relaxed it for up to 12 steps, towards 0.12 eV/Å. Atoms tagged 0 stayed where the potentials put them, and those tagged 2 moved as one body. The undoped stacks' and crystalline oxides' values were calculated beforehand in the DFT code, with the same PAW files. A threshold shift is the vacuum step of a blank, which is the same stack with a layer of HfO₂, less this stack's. In trials with C alone, no chain of bonds joined the silica to the hafnia in 12 of 16 cells. The shift of such a cell is that of two separate faces with the oxide between them, and not of a bonded gate stack. About half of the carbon was free CO₂.", "check_against_measurements": "This method missed its check: for six elements, differences between mean shifts were 0.32 V off, where 0.25 was allowed and predicting no change gives 0.44. That supports a large change's direction, and not its size. The other quantities are unchecked. No measured shift was compared for C. No measured shift was compared for Sn.", "limits": "There is no silicon channel, gate metal or fixed charge, and the layer was put at the interface by hand. The potentials have no explicit long-range electrostatics. PET-MAD's energies favour large dipoles more than r²SCAN's do, so it probably exaggerates differences between layers. The slab's free faces can set its gap. The melt's height is fixed by an assumed volume for each oxide, which the added thickness mostly repeats.", "note": "This is one small glass. Its step scatters from glass to glass by 0.6 to 1.2 V, depending on the layer, so only the mean of many is a prediction. A state's shares are as the DFT code divides it among the atoms, and another division would give other shares.", "zero_of_the_shifts": "The blank only adds HfO₂ to HfO₂, which should shift nothing, yet its vacuum step lies 0.26 ± 0.05 V from that of the stack with no layer, for an unknown cause. So the zero of these shifts is unsure by about that much, and those from the blank were mostly more negative than the measured ones. This layer's mean shift is negative from the blank and positive from the stack with no layer, so the calculation doesn't show which way it moves a threshold.", "threshold_shift_of_all_cells_V": {"mean": -0.036, "standard_error": 0.083, "cells": 109, "mean_from_the_stack_with_no_layer": 0.243}, "left_out_of_the_mean_because": "the gap was under 0.2 eV", "r2SCAN": {"vacuum_step_hafnia_less_silica_eV": -0.572, "slab_gap_eV": 0.188, "highest_filled_state_shares": {"O": 0.95, "Si": 0.0, "Hf": 0.04, "Sn": 0.01, "C": 0.0}, "lowest_empty_state_shares": {"O": 0.64, "Si": 0.01, "Hf": 0.01, "Sn": 0.32, "C": 0.02}, "threshold_shift_V": -0.843, "largest_force_left_eV_per_angstrom": 1.083, "dopants": {"C": {"effective_coordination_number": 2.49, "oxygen_bond_angstrom": 1.227, "share_of_its_oxygens_on_Si": 0.0, "share_of_its_oxygens_on_Hf": 0.2}, "Sn": {"effective_coordination_number": 4.44, "oxygen_bond_angstrom": 2.012, "share_of_its_oxygens_on_Si": 0.25, "share_of_its_oxygens_on_Hf": 0.58}}, "Si_O_Si_bridges": 45, "oxygens_on_one_Si": 6, "O_O_bonds": 0}, "structure_from_the_learned_potentials": {"cell_angstrom": [10.5, 10.5, 30.0], "elements": "O O O O O Si Si O Si Si Si O Si Si O O O Si O Si Si O O Si Si Si O O O O O Si O O O O O O O O Si O O O Si O O O O O O O O Si O O O Si Si O Si Si Si O Si O Si O O O O O Hf O O O Hf O Hf O O O O O O O Hf O O O Hf Hf O O O O Hf O O O O O O Hf Hf O Hf O Hf O O Hf O O Hf Hf O O Hf O Hf O Hf O Hf O Hf O O Hf O Hf O O Hf O O O O O O O Hf Hf Sn O O O O O O O O Sn O C C O O O O Sn Sn Sn Sn O O O", "tags": "101011000000111100101101001100010011001110100001010111001011010010110110211222221212112212212221212111111112222111222112211211122212121221211211111111111111111111111111", "positions_angstrom": [[1.354, 8.239, 9.232], [6.463, 9.793, 5.46], [8.445, 6.146, 12.375], [7.145, 3.904, 5.84], [6.068, 5.169, 12.806], [9.421, 0.836, 9.254], [5.062, 9.721, 6.298], [4.737, 3.018, 6.384], [2.286, 0.317, 6.377], [1.471, 7.931, 7.646], [6.609, 5.971, 8.733], [3.157, 4.156, 8.114], [2.112, 5.593, 12.1], [9.574, 5.041, 11.986], [2.578, 0.126, 9.655], [4.997, 4.055, 14.978], [5.326, 6.929, 8.358], [5.747, 4.28, 6.575], [2.852, 6.989, 12.309], [3.699, 2.698, 7.573], [1.347, 9.626, 10.095], [2.63, 4.701, 13.35], [3.79, 0.089, 5.741], [6.157, 3.914, 13.845], [8.681, 3.822, 6.408], [6.807, 9.943, 8.727], [10.337, 10.235, 10.008], [4.214, 8.923, 11.318], [4.597, 8.189, 6.188], [6.177, 4.528, 8.126], [0.676, 4.201, 8.752], [3.459, 1.472, 9.985], [8.748, 3.639, 8.028], [8.982, 10.395, 5.52], [0.512, 5.764, 12.088], [6.712, 5.954, 10.335], [1.889, 9.407, 7.089], [8.011, 6.479, 8.012], [9.745, 2.244, 9.962], [7.794, 0.652, 9.258], [2.155, 4.078, 9.412], [4.516, 2.015, 8.792], [2.021, 2.138, 16.28], [9.978, 0.842, 7.737], [9.97, 1.032, 6.121], [5.452, 10.163, 7.837], [8.366, 7.775, 5.698], [2.308, 2.612, 10.084], [2.732, 6.909, 7.394], [1.603, 9.216, 11.626], [0.962, 0.732, 5.513], [6.112, 2.551, 12.94], [4.303, 1.391, 11.332], [2.951, 8.584, 12.282], [9.45, 2.54, 5.761], [2.49, 1.681, 7.251], [6.405, 7.758, 12.258], [7.912, 9.303, 6.039], [5.8, 9.08, 11.554], [6.453, 9.142, 10.062], [9.066, 6.73, 6.752], [6.898, 6.256, 11.926], [4.341, 6.862, 7.049], [4.889, 5.607, 6.144], [5.143, 1.244, 12.725], [9.337, 5.275, 6.07], [9.725, 3.717, 9.303], [6.075, 10.413, 12.446], [0.046, 7.358, 7.082], [2.514, 5.11, 10.587], [9.248, 4.76, 10.406], [7.828, 9.237, 7.672], [9.6, 9.323, 23.0], [6.556, 8.849, 17.022], [5.383, 3.22, 18.214], [0.213, 0.573, 22.721], [6.932, 7.572, 24.091], [5.78, 2.322, 24.53], [4.341, 2.321, 23.011], [2.972, 9.314, 24.473], [6.943, 9.266, 20.75], [0.528, 5.823, 24.536], [3.324, 7.05, 18.159], [5.781, 5.826, 24.53], [3.043, 4.138, 19.188], [6.842, 2.773, 20.528], [6.932, 4.073, 24.096], [2.971, 5.817, 24.484], [10.044, 9.292, 20.918], [0.214, 4.071, 22.724], [9.597, 2.323, 23.003], [3.337, 7.65, 20.131], [2.935, 0.571, 22.526], [5.46, 4.071, 22.715], [2.972, 2.313, 24.489], [2.193, 9.387, 19.293], [9.599, 5.823, 22.999], [1.578, 6.694, 20.19], [0.528, 2.32, 24.54], [6.116, 5.69, 17.164], [4.465, 2.102, 20.9], [3.334, 1.458, 18.427], [0.48, 7.277, 18.016], [1.63, 2.565, 18.396], [8.486, 4.023, 20.126], [4.075, 10.224, 16.485], [10.109, 7.48, 19.889], [5.462, 7.569, 22.705], [4.343, 5.819, 23.01], [2.938, 7.559, 22.525], [8.219, 2.326, 24.468], [6.544, 7.153, 20.683], [5.482, 0.249, 19.113], [4.473, 6.008, 20.893], [1.68, 7.568, 24.11], [1.679, 4.068, 24.116], [8.188, 4.073, 22.512], [8.099, 7.394, 19.376], [0.933, 9.305, 17.672], [8.188, 0.577, 22.511], [6.929, 0.573, 24.094], [0.041, 2.825, 15.51], [3.199, 0.532, 20.208], [8.219, 9.323, 24.461], [1.791, 5.607, 18.314], [9.494, 2.34, 20.845], [6.528, 0.835, 20.711], [2.936, 4.06, 22.532], [0.529, 9.32, 24.538], [4.345, 9.319, 23.002], [9.538, 9.405, 13.48], [1.681, 0.569, 24.112], [4.284, 7.079, 15.4], [0.216, 7.573, 22.716], [4.992, 3.961, 20.007], [5.78, 9.323, 24.524], [8.22, 5.826, 24.463], [1.352, 9.633, 15.861], [8.19, 7.57, 22.509], [4.118, 9.356, 20.994], [2.258, 4.978, 16.494], [5.458, 0.573, 22.709], [10.044, 0.595, 19.917], [6.813, 3.88, 16.878], [2.86, 0.096, 14.968], [0.147, 7.538, 14.286], [6.557, 1.87, 16.373], [9.58, 9.292, 18.486], [7.505, 3.883, 14.789], [0.454, 4.133, 18.665], [1.313, 1.417, 14.323], [3.15, 9.128, 13.734], [8.248, 3.864, 18.194], [5.146, 7.395, 17.176], [6.74, 5.198, 20.242], [1.101, 2.151, 15.359], [10.096, 8.473, 13.882], [0.422, 0.864, 18.106], [5.388, 7.794, 19.236], [9.547, 3.694, 12.81], [4.194, 1.212, 13.995], [7.49, 9.255, 18.696], [5.066, 1.18, 17.383], [8.915, 2.284, 14.099], [3.47, 5.342, 15.03], [1.482, 1.553, 20.238], [8.069, 0.641, 19.344], [9.488, 5.758, 20.833]]}, "structure_after_r2SCAN": {"cell_angstrom": [10.5, 10.5, 30.0], "elements": "O O O O O Si Si O Si Si Si O Si Si O O O Si O Si Si O O Si Si Si O O O O O Si O O O O O O O O Si O O O Si O O O O O O O O Si O O O Si Si O Si Si Si O Si O Si O O O O O Hf O O O Hf O Hf O O O O O O O Hf O O O Hf Hf O O O O Hf O O O O O O Hf Hf O Hf O Hf O O Hf O O Hf Hf O O Hf O Hf O Hf O Hf O Hf O O Hf O Hf O O Hf O O O O O O O Hf Hf Sn O O O O O O O O Sn O C C O O O O Sn Sn Sn Sn O O O", "tags": "101011000000111100101101001100010011001110100001010111001011010010110110211222221212112212212221212111111112222111222112211211122212121221211211111111111111111111111111", "positions_angstrom": [[1.374, 8.255, 9.234], [6.463, 9.793, 5.46], [8.369, 5.825, 12.475], [7.145, 3.904, 5.84], [5.931, 5.052, 12.729], [9.414, 0.808, 9.243], [5.062, 9.721, 6.298], [4.737, 3.018, 6.384], [2.286, 0.317, 6.377], [1.471, 7.931, 7.646], [6.609, 5.971, 8.733], [3.157, 4.156, 8.114], [2.025, 5.459, 12.117], [9.45, 4.683, 12.063], [2.542, 0.191, 9.662], [4.993, 3.946, 14.972], [5.326, 6.929, 8.358], [5.747, 4.28, 6.575], [2.416, 6.971, 12.549], [3.699, 2.698, 7.573], [1.34, 9.648, 10.079], [2.925, 4.529, 13.108], [3.79, 0.089, 5.741], [6.072, 3.835, 13.783], [8.681, 3.822, 6.408], [6.807, 9.943, 8.727], [10.308, 10.192, 10.001], [4.195, 8.504, 11.222], [4.597, 8.189, 6.188], [6.177, 4.528, 8.126], [0.676, 4.201, 8.752], [3.451, 1.514, 9.983], [8.748, 3.639, 8.028], [8.982, 10.395, 5.52], [0.433, 5.22, 12.427], [6.734, 5.901, 10.332], [1.889, 9.407, 7.089], [8.011, 6.479, 8.012], [9.797, 2.202, 9.939], [7.784, 0.651, 9.27], [2.152, 4.134, 9.401], [4.516, 2.015, 8.792], [1.814, 1.963, 16.026], [9.978, 0.842, 7.737], [9.97, 1.032, 6.121], [5.452, 10.163, 7.837], [8.366, 7.775, 5.698], [2.376, 2.718, 10.16], [2.732, 6.909, 7.394], [1.616, 9.256, 11.612], [0.962, 0.732, 5.513], [6.216, 2.368, 13.01], [4.33, 1.368, 11.306], [2.903, 8.476, 12.224], [9.45, 2.54, 5.761], [2.49, 1.681, 7.251], [6.496, 7.669, 12.257], [7.912, 9.303, 6.039], [5.741, 8.914, 11.515], [6.432, 9.128, 10.061], [9.066, 6.73, 6.752], [6.88, 6.132, 11.925], [4.341, 6.862, 7.049], [4.889, 5.607, 6.144], [5.092, 1.136, 12.712], [9.337, 5.275, 6.07], [9.744, 3.666, 9.28], [5.92, 10.251, 12.444], [0.046, 7.358, 7.082], [2.358, 5.271, 10.531], [9.264, 4.641, 10.451], [7.828, 9.237, 7.672], [9.608, 8.999, 22.793], [6.608, 8.744, 16.92], [5.368, 2.976, 17.96], [0.221, 0.25, 22.514], [6.94, 7.249, 23.884], [5.788, 1.999, 24.324], [4.349, 1.998, 22.804], [2.98, 8.991, 24.266], [7.02, 8.962, 20.516], [0.536, 5.5, 24.33], [3.308, 6.909, 17.886], [5.789, 5.503, 24.324], [3.174, 3.876, 18.825], [6.842, 2.476, 20.262], [6.941, 3.75, 23.89], [2.979, 5.494, 24.278], [10.051, 8.966, 20.725], [0.222, 3.748, 22.517], [9.606, 2.0, 22.796], [3.377, 7.342, 19.951], [2.943, 0.248, 22.319], [5.469, 3.748, 22.508], [2.98, 1.99, 24.282], [2.206, 9.11, 19.13], [9.607, 5.5, 22.792], [1.624, 6.367, 19.935], [0.537, 1.997, 24.333], [6.116, 5.643, 17.026], [4.419, 1.88, 20.705], [3.36, 1.171, 18.133], [0.469, 6.965, 17.795], [1.654, 2.238, 18.212], [8.502, 3.734, 19.982], [4.32, 10.068, 16.208], [10.186, 7.145, 19.744], [5.47, 7.246, 22.498], [4.352, 5.496, 22.803], [2.946, 7.236, 22.318], [8.228, 2.003, 24.262], [6.605, 6.876, 20.509], [5.427, 0.068, 19.014], [4.446, 5.654, 20.682], [1.689, 7.245, 23.903], [1.687, 3.744, 23.909], [8.196, 3.749, 22.305], [8.163, 7.065, 19.186], [1.023, 8.972, 17.493], [8.196, 0.254, 22.304], [6.937, 0.25, 23.887], [-0.283, 2.321, 15.382], [3.298, 0.237, 19.988], [8.228, 9.0, 24.254], [1.814, 5.389, 17.986], [9.518, 2.028, 20.618], [6.64, 0.521, 20.546], [2.944, 3.737, 22.325], [0.538, 8.997, 24.331], [4.353, 8.996, 22.796], [8.863, 10.19, 13.413], [1.689, 0.246, 23.905], [4.39, 7.025, 15.171], [0.224, 7.25, 22.509], [5.026, 3.692, 19.911], [5.789, 8.999, 24.317], [8.228, 5.503, 24.256], [1.516, 9.365, 15.695], [8.199, 7.247, 22.302], [4.157, 9.042, 20.781], [2.182, 4.907, 16.102], [5.467, 0.25, 22.502], [10.139, 0.28, 19.751], [6.798, 3.864, 16.796], [2.908, -0.012, 14.864], [-1.074, 8.116, 14.333], [6.77, 1.752, 16.234], [9.684, 8.988, 18.315], [7.466, 3.887, 14.722], [0.57, 3.888, 18.42], [1.138, 1.079, 14.126], [3.404, 9.203, 13.517], [8.276, 3.748, 18.026], [5.138, 7.348, 17.002], [6.773, 4.919, 20.104], [0.886, 1.783, 15.141], [9.151, 9.147, 13.878], [0.459, 0.546, 17.903], [5.39, 7.467, 19.079], [9.185, 3.208, 12.709], [4.107, 1.288, 13.949], [7.678, 8.931, 18.532], [5.21, 0.975, 17.24], [8.476, 2.18, 14.248], [3.539, 5.317, 14.808], [1.543, 1.26, 20.02], [8.134, 0.336, 19.14], [9.538, 5.435, 20.641]]}, "run_times": ["melt and quench of 2 cells with the learned potential PET-MAD, 64 runs (168 atoms): 2,251 to 5,944 s each on 4 vCPUs (AMD EPYC, Intel Xeon).", "r²SCAN relaxation, 119 runs (168 atoms): 182 to 920 s each on 16 vCPUs (AMD EPYC, Intel Xeon).", "HSE06 single point, 4 runs (168 atoms): 528 to 928 s each on 16 vCPUs (AMD EPYC, Intel Xeon)."]}